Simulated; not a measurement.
{"formula": "Gd2Ru2O7", "space_group": "Fd-3m", "property": "orbital make-up of the electronic states", "method": {"name": "r²SCAN, with Löwdin's projections of the states", "program": "our DFT code", "known_error": "In our tests on 61 crystals, our DFT code and VASP agreed within 0.05 eV on a centre and 1 point on a share nine times in ten, but another choice of orbitals often changes a share by 10 to 60% of itself, and typically moves a centre by 0.1 eV, or by 0.3 for an early metal's d and 0.7 for a metal's p."}, "notes": ["Our DFT code projects the states on free atoms' orbitals, made orthogonal by Löwdin's method, and our own script averages over energy, so counts and shares are approximate.", "A shell's centre is the mean energy of the middle 80% of its filled states, over all its element's atoms, and its marks are the means around their 10% and 90% points. Its count includes its share of the bonds, so a formally empty shell has one too.", "What a shell has below the lowest energy that is counted, as in the 2s bands of N, O and F, is left out, so its count can be short.", "r²SCAN puts Gd's filled 4f states about 3 eV too high, and its empty ones too low.", "Energies are from the valence-band top, and states are counted down to −12 eV. A shell may have gaps between its marks, so its centre is a mean and needn't be a level. Weight in a distant band can pull a mark far out, and the centre too.", "The shares of the highest filled and the lowest empty state are means over any states that are degenerate with them. Those within 0.3 eV can differ, since a flatter band nearby can outweigh that state.", "The rest of the states lies in shells that aren't named, such as most elements' outer s, or in no orbital, as between the atoms. Most metals' empty p shells aren't projected on, so their neighbours' counts and shares take in part of that weight.", "The d shell of Gd is wide enough to take in part of the neighbours' states, so its weight in the filled states can be too high.", "These states are calculated without spin–orbit coupling, which would split Gd 4f.", "The remaining notes are on the crystal's structure and ground state.", "r²SCAN can choose the wrong magnetic order, or give one to a crystal that really has none."], "caution": "The crystal's structure or ground state is in some doubt; see the notes after the results.", "values": {"filled_shells": {"Gd 5d": {"electrons_per_atom": 1.1, "centre_eV": -4.69, "lower_mark_eV": -6.5, "upper_mark_eV": -2.4}, "Gd 4f": {"electrons_per_atom": 7.1, "centre_eV": -4.03, "lower_mark_eV": -4.6, "upper_mark_eV": -3.3}, "Ru 4d": {"electrons_per_atom": 5.9, "centre_eV": -3.57, "lower_mark_eV": -7.0, "upper_mark_eV": -0.5}, "O 2p": {"electrons_per_atom": 4.9, "centre_eV": -4.27, "lower_mark_eV": -6.6, "upper_mark_eV": -2.1}}, "shares_within_0.3_eV_of_the_valence_band_top_percent": {"Ru 4d": 74, "O 2p": 22, "Gd 5d": 1, "the rest": 3}, "shares_within_0.3_eV_of_the_conduction_band_bottom_percent": {"Ru 4d": 77, "O 2p": 18, "Gd 5d": 2, "the rest": 3}, "shares_of_the_highest_filled_state_percent": {"Ru 4d": 75, "O 2p": 21, "Gd 5d": 1, "the rest": 2}, "shares_of_the_lowest_empty_state_percent": {"Ru 4d": 80, "O 2p": 15, "Gd 5d": 2, "the rest": 3}}, "structure": {"origin_choice": 2, "cell": {"a": 10.233}, "sites": [["Gd", "16c", 0, 0, 0], ["Ru", "16d", 0.5, 0.5, 0.5], ["O", "8a", 0.125, 0.125, 0.125], ["O", "48f", 0.416, 0.125, 0.125]], "relaxed_in": "r²SCAN", "starting_structure": "a calculated one from the Materials Project"}, "ground_state": {"method": "r²SCAN", "program": "our DFT code", "energy_above_hull_meV_per_atom": 0, "magnetic_order": "antiferromagnetic", "kind_of_order_is_decided_in_this_method": false}, "notes_on_the_results": {"notes": ["The remaining notes are on the crystal's structure and ground state.", "The magnetic order is undecided, since the states that were compared may fill their orbitals differently.", "In its magnetic order, a distortion shifts atoms by up to 0.02 Å, which is averaged out in the structure that is given.", "Without a U, the gap in r²SCAN of a compound with moments on an open d shell can be several times too narrow.", "The ground state leaves out spin–orbit coupling, which is strong on Ru, and can change or remove the moments, and with them the order and any gap."]}, "run_times": {"this_property": ["Our DFT code, r²SCAN single point with density of states (44 atoms, 48 k-points, 384-point k-mesh for the density of states, spin-polarised): 6.9 min on 16 vCPUs (AMD EPYC)."]}}